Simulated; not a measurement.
{"formula": "Na2AgPdCl6", "space_group": "P1", "property": "band gap", "method": {"name": "HSE06, without phonons or spin–orbit coupling", "program": "dft", "known_error": "In our one test on a magnet of a 4d or 5d metal HSE06's gap was about 2 eV wider than the measured one, and in 44 magnetic insulators of 3d metals it missed by 0.7 eV on average."}, "notes": ["Whether the gap is direct is judged in the zone of the magnetic cell, which is twice as large as the crystal's primitive cell and folds its bands.", "The remaining notes are on the crystal's structure and ground state.", "r²SCAN can choose the wrong magnetic order, or give one to a crystal that really has none."], "values": {"band_gap_eV": 0.94, "gap_type": "indirect", "least_direct_gap_eV": 1.1, "sizes_of_the_largest_moments_within_atomic_spheres_μB": {"Pd": 0.53, "Cl": 0.13}}, "structure": {"cell": {"a": 6.661, "b": 6.731, "c": 6.975, "alpha": 63.19, "beta": 62.17, "gamma": 61.59}, "sites": [["Na", "1a", 0, 0, 0], ["Na", "1a", 0.4832, 0.4883, 0.5214], ["Ag", "1a", 0.1969, 0.1928, 0.4019], ["Pd", "1a", 0.69, 0.6888, 0.9157], ["Cl", "1a", 0.0315, 0.8111, 0.6888], ["Cl", "1a", 0.3438, 0.5749, 0.149], ["Cl", "1a", 0.4345, 0.0532, 0.666], ["Cl", "1a", 0.5751, 0.9093, 0.1578], ["Cl", "1a", 0.8122, 0.4512, 0.6874], ["Cl", "1a", 0.9209, 0.3253, 0.1817]], "relaxed_in": "r²SCAN", "starting_structure": "a calculated one from the Alexandria database"}, "ground_state": {"method": "r²SCAN", "program": "dft", "energy_above_hull_meV_per_atom": 18, "band_gap_eV": 0.16, "magnetic_order": "antiferromagnetic"}, "notes_on_the_results": {"notes": ["The remaining notes are on the crystal's structure and ground state.", "Against the structure on which the magnetic orders were first compared, the lowest one's relaxation shifts atoms by up to 0.04 Å."]}, "run_times": {"this_property": ["HSE06 single point with band energies, 3 runs (20 atoms, 18 k-points, bands at 7 k-points, spin-polarised): 68 s to 2.6 min each on 16 vCPUs, summing to 5.8 min.", "PBEsol+U single point, 6 runs (20 atoms, 8 k-points, spin-polarised): 11 to 25 s each on 4 vCPUs, summing to 1.8 min.", "PBEsol+U search for the lowest filling of the orbitals (20 atoms, 8 k-points, spin-polarised, light settings): 24 s on 4 vCPUs (AMD EPYC).", "Together these used 1.7 vCPU-hours."]}}